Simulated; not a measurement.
{"material": "amorphous SiO₂/largely crystalline HfO₂ with an oxide layer of 75% V and 25% Lu", "family": "dipole layers between amorphous silica and largely crystalline hafnia", "design": {"dopant": "Lu", "codopant": "V", "share": 75}, "added_cations_1e14_per_cm2": {"Lu": 1.81, "V": 5.44}, "method": "Learned potentials made this structure. NEP89 quenched the two films, and PET-MAD relaxed them, and then, with every mass set to 25 u, melted the middle of the stack at 5000 K, held it at 3200 K for 4.5 ps, cooled it to 1400 K in 9 ps and then to 100 K, and relaxed it. r²SCAN at 500 eV (PAW, Γ point, dipole correction) then relaxed it for up to 12 steps, towards 0.12 eV/Å. Atoms tagged 0 stayed where the potentials put them, and those tagged 2 moved as one body. The undoped stacks' and crystalline oxides' values were calculated beforehand in the DFT code, with the same PAW files. A threshold shift is the vacuum step of a blank, which is the same stack with a layer of HfO₂, less this stack's.", "check_against_measurements": "This method missed its check: for six elements, differences between mean shifts were 0.32 V off, where 0.25 was allowed and predicting no change gives 0.44. That supports a large change's direction, and not its size. The other quantities are unchecked. No measured shift was compared for Lu. No measured shift was compared for V.", "limits": "There is no silicon channel, gate metal or fixed charge, and the layer was put at the interface by hand. The potentials have no explicit long-range electrostatics. PET-MAD's energies favour large dipoles more than r²SCAN's do, so it probably exaggerates differences between layers. The slab's free faces can set its gap. The melt's height is fixed by an assumed volume for each oxide, which the added thickness mostly repeats.", "note": "This is one small glass. Its step scatters from glass to glass by 0.6 to 1.2 V, depending on the layer, so only the mean of many is a prediction. A state's shares are as the DFT code divides it among the atoms, and another division would give other shares.", "zero_of_the_shifts": "The blank only adds HfO₂ to HfO₂, which should shift nothing, yet its vacuum step lies 0.26 ± 0.05 V from that of the stack with no layer, for an unknown cause. So the zero of these shifts is unsure by about that much, and those from the blank were mostly more negative than the measured ones. This layer's mean shift is negative from the blank and positive from the stack with no layer, so the calculation doesn't show which way it moves a threshold.", "threshold_shift_of_all_cells_V": {"mean": -0.112, "standard_error": 0.066, "cells": 127, "mean_from_the_stack_with_no_layer": 0.15}, "r2SCAN": {"vacuum_step_hafnia_less_silica_eV": -0.943, "slab_gap_eV": 1.893, "highest_filled_state_shares": {"Si": 0.0, "O": 0.95, "Hf": 0.05, "V": 0.0, "Lu": 0.0}, "lowest_empty_state_shares": {"Si": 0.01, "O": 0.28, "Hf": 0.01, "V": 0.71, "Lu": 0.0}, "threshold_shift_V": -1.459, "largest_force_left_eV_per_angstrom": 0.149, "dopants": {"Lu": {"effective_coordination_number": 5.67, "oxygen_bond_angstrom": 2.196, "share_of_its_oxygens_on_Si": 0.0, "share_of_its_oxygens_on_Hf": 0.67}, "V": {"effective_coordination_number": 4.13, "oxygen_bond_angstrom": 1.741, "share_of_its_oxygens_on_Si": 0.44, "share_of_its_oxygens_on_Hf": 0.28}}, "Si_O_Si_bridges": 40, "oxygens_on_one_Si": 15, "O_O_bonds": 0}, "structure_from_the_learned_potentials": {"cell_angstrom": [10.5, 10.5, 30.0], "elements": "Si O O O O O Si Si Si O O Si O O O O Si O Si O O Si Si O O O Si O O Si O O Si Si O Si O Si O O Si Si Si O O O O O Si O O O O O O O O O Si O O O Si O Si O Si O O O Si O Hf Hf Hf O O O O O O O O O O O O Hf Hf Hf O O Hf Hf Hf O Hf Hf O Hf Hf O O O O O Hf O O O Hf Hf O Hf O O O Hf O Hf O O O O O O O O Hf O O O O O O Hf Hf Hf O Hf O O O O O O O V Lu O O O O O O V O V O V O O V O Lu O V O O O", "tags": "11100010111010010101100000010100011110001100100101010010101101101001010122221122211221111112112221212121112211112111221221111222221221212221112211111111111111111111111111", "positions_angstrom": [[9.806, 4.729, 11.427], [9.203, 5.096, 9.976], [5.221, 1.115, 10.807], [1.648, 9.165, 5.806], [3.771, 7.743, 5.428], [7.476, 1.032, 6.069], [2.087, 3.978, 10.999], [8.667, 5.42, 8.482], [6.295, 4.492, 15.393], [8.87, 10.321, 12.572], [8.508, 4.198, 12.27], [5.131, 8.196, 6.215], [8.356, 8.572, 10.729], [7.151, 5.95, 8.362], [3.136, 3.356, 7.371], [6.981, 6.098, 11.406], [9.757, 3.975, 6.46], [6.43, 4.884, 13.785], [4.71, 3.02, 7.343], [3.357, 2.941, 10.958], [1.937, 4.427, 9.451], [0.182, 9.459, 6.422], [2.316, 7.725, 6.124], [6.136, 0.165, 8.091], [9.752, 8.157, 6.084], [8.655, 4.036, 7.648], [6.038, 0.501, 6.531], [3.671, 9.842, 11.929], [9.465, 2.635, 5.654], [1.58, 6.335, 12.588], [4.958, 1.707, 6.405], [1.26, 6.576, 5.705], [10.224, 6.617, 6.269], [3.637, 8.243, 11.564], [7.951, 1.028, 14.786], [4.914, 2.767, 10.503], [2.609, 7.425, 20.981], [5.891, 5.716, 7.373], [1.317, 1.88, 8.673], [0.708, 3.971, 7.177], [6.271, 0.025, 9.713], [6.937, 4.693, 12.255], [0.189, 0.71, 8.831], [9.818, 6.382, 7.841], [6.09, 10.48, 13.109], [0.458, 9.828, 7.998], [9.933, 0.17, 5.706], [7.701, 0.553, 10.23], [9.016, 1.282, 6.422], [0.531, 3.593, 11.404], [6.062, 6.858, 6.199], [10.256, 0.211, 10.322], [9.345, 1.273, 8.043], [4.539, 5.926, 8.265], [3.456, 7.784, 10.024], [2.402, 7.455, 7.734], [3.898, 7.185, 16.232], [9.585, 5.311, 5.531], [8.85, 10.108, 10.937], [2.23, 7.756, 12.238], [4.741, 8.423, 7.786], [4.997, 7.58, 12.096], [3.421, 6.453, 17.6], [5.104, 2.772, 8.887], [4.727, 0.442, 12.45], [5.697, 9.625, 5.708], [1.774, 3.389, 8.242], [0.054, 6.044, 12.077], [5.662, 4.224, 6.773], [2.546, 5.184, 11.955], [3.788, 7.325, 8.541], [5.903, 9.104, 10.32], [4.362, 4.511, 24.132], [7.862, 9.764, 24.15], [6.112, 1.847, 23.036], [7.862, 0.732, 22.758], [1.053, 10.092, 18.923], [2.123, 5.549, 17.02], [6.114, 8.469, 24.52], [4.363, 3.258, 22.547], [7.866, 8.513, 22.565], [7.758, 10.119, 18.762], [2.774, 9.89, 20.702], [6.11, 5.658, 24.565], [6.109, 0.412, 24.572], [9.786, 2.026, 20.828], [3.215, 7.796, 18.538], [9.651, 6.041, 19.344], [4.339, 8.527, 20.263], [4.268, 3.662, 20.448], [6.096, 7.319, 20.746], [4.362, 0.731, 22.75], [7.822, 3.589, 20.459], [0.87, 3.521, 20.427], [4.362, 9.765, 24.147], [0.862, 0.732, 22.751], [0.862, 4.512, 24.138], [6.331, 6.046, 18.625], [4.364, 8.51, 22.564], [2.728, 0.865, 19.359], [7.861, 4.511, 24.136], [2.555, 4.578, 20.47], [2.612, 0.415, 24.568], [5.004, 3.461, 15.445], [6.09, 2.16, 20.931], [0.19, 7.48, 16.258], [2.614, 7.101, 23.045], [9.609, 3.219, 24.511], [9.578, 9.818, 20.515], [9.606, 4.641, 20.851], [1.012, 8.65, 20.506], [9.587, 0.813, 19.168], [9.615, 8.471, 24.521], [7.774, 8.724, 20.404], [7.897, 2.066, 19.197], [4.368, 5.43, 18.428], [7.863, 5.986, 22.752], [9.611, 1.85, 23.04], [4.328, 2.217, 19.011], [9.614, 7.102, 23.046], [2.614, 5.66, 24.565], [8.123, 7.412, 18.759], [6.032, 9.89, 20.586], [5.746, 8.02, 18.16], [0.377, 4.575, 18.675], [2.613, 3.219, 24.503], [0.858, 3.259, 22.554], [9.613, 0.414, 24.572], [2.612, 1.848, 23.034], [7.862, 3.259, 22.55], [8.483, 9.013, 14.974], [9.612, 5.659, 24.566], [0.864, 5.984, 22.751], [2.082, 9.446, 16.604], [0.862, 8.51, 22.564], [6.098, 0.96, 19.266], [0.862, 9.766, 24.146], [6.113, 7.102, 23.044], [6.111, 3.217, 24.505], [4.357, 9.042, 16.863], [10.391, 4.845, 15.748], [8.042, 4.895, 18.816], [4.364, 5.984, 22.747], [2.612, 8.472, 24.518], [9.481, 1.945, 17.051], [1.063, 2.072, 18.816], [5.992, 9.358, 15.877], [0.978, 6.08, 15.777], [0.734, 3.276, 17.037], [1.655, 6.214, 14.193], [7.269, 8.236, 13.019], [2.581, 2.082, 20.941], [9.791, 9.758, 17.162], [5.949, 3.669, 11.373], [4.08, 0.787, 16.002], [0.72, 8.926, 17.435], [0.506, 7.62, 18.767], [6.749, 7.844, 11.535], [4.348, 10.199, 18.656], [7.736, 9.982, 13.883], [7.638, 3.566, 15.666], [4.022, 1.595, 13.349], [3.838, 2.132, 15.12], [6.388, 5.611, 16.543], [7.617, 8.783, 17.039], [6.041, 4.652, 20.252], [7.928, 1.971, 16.233], [6.652, 1.399, 17.109], [2.322, 2.699, 15.601], [9.644, 7.331, 20.945]]}, "structure_after_r2SCAN": {"cell_angstrom": [10.5, 10.5, 30.0], "elements": "Si O O O O O Si Si Si O O Si O O O O Si O Si O O Si Si O O O Si O O Si O O Si Si O Si O Si O O Si Si Si O O O O O Si O O O O O O O O O Si O O O Si O Si O Si O O O Si O Hf Hf Hf O O O O O O O O O O O O Hf Hf Hf O O Hf Hf Hf O Hf Hf O Hf Hf O O O O O Hf O O O Hf Hf O Hf O O O Hf O Hf O O O O O O O O Hf O O O O O O Hf Hf Hf O Hf O O O O O O O V Lu O O O O O O V O V O V O O V O Lu O V O O O", "tags": "11100010111010010101100000010100011110001100100101010010101101101001010122221122211221111112112221212121112211112111221221111222221221212221112211111111111111111111111111", "positions_angstrom": [[9.875, 4.722, 11.388], [9.27, 5.092, 9.942], [5.281, 1.062, 10.74], [1.648, 9.165, 5.806], [3.771, 7.743, 5.428], [7.476, 1.032, 6.069], [2.149, 3.984, 10.997], [8.667, 5.42, 8.482], [6.677, 4.271, 15.197], [8.897, 10.131, 12.503], [8.569, 4.181, 12.187], [5.131, 8.196, 6.215], [8.324, 8.487, 10.65], [7.151, 5.95, 8.362], [3.136, 3.356, 7.371], [6.933, 6.018, 11.239], [9.757, 3.975, 6.46], [6.524, 4.822, 13.66], [4.71, 3.02, 7.343], [3.404, 2.93, 10.975], [1.981, 4.423, 9.447], [0.182, 9.459, 6.422], [2.316, 7.725, 6.124], [6.136, 0.165, 8.091], [9.752, 8.157, 6.084], [8.655, 4.036, 7.648], [6.038, 0.501, 6.531], [3.735, 9.848, 11.888], [9.465, 2.635, 5.654], [1.618, 6.392, 12.512], [4.958, 1.707, 6.405], [1.26, 6.576, 5.705], [10.224, 6.617, 6.269], [3.681, 8.255, 11.545], [8.415, 0.686, 14.734], [4.944, 2.713, 10.491], [3.171, 7.242, 20.673], [5.891, 5.716, 7.373], [1.317, 1.88, 8.673], [0.708, 3.971, 7.177], [6.3, -0.034, 9.688], [6.998, 4.641, 12.129], [0.189, 0.71, 8.831], [9.818, 6.382, 7.841], [6.272, 10.271, 12.932], [0.458, 9.828, 7.998], [9.933, 0.17, 5.706], [7.732, 0.481, 10.188], [9.016, 1.282, 6.422], [0.598, 3.594, 11.4], [6.062, 6.858, 6.199], [10.263, 0.163, 10.3], [9.345, 1.273, 8.043], [4.539, 5.926, 8.265], [3.49, 7.75, 10.026], [2.402, 7.455, 7.734], [4.555, 6.999, 15.909], [9.585, 5.311, 5.531], [8.861, 10.024, 10.902], [2.23, 7.822, 12.156], [4.741, 8.423, 7.786], [5.03, 7.582, 12.116], [3.986, 6.305, 17.272], [5.104, 2.772, 8.887], [4.937, 0.323, 12.349], [5.697, 9.625, 5.708], [1.774, 3.389, 8.242], [0.096, 6.05, 12.038], [5.662, 4.224, 6.773], [2.593, 5.227, 11.916], [3.788, 7.325, 8.541], [5.897, 9.042, 10.261], [4.914, 4.31, 23.836], [8.414, 9.563, 23.854], [6.663, 1.646, 22.74], [8.414, 0.531, 22.462], [1.684, 9.83, 18.586], [2.572, 5.598, 16.728], [6.665, 8.268, 24.224], [4.914, 3.057, 22.252], [8.417, 8.312, 22.269], [8.295, 9.907, 18.445], [3.328, 9.728, 20.423], [6.661, 5.457, 24.269], [6.66, 0.212, 24.276], [10.342, 1.825, 20.533], [3.922, 7.655, 18.22], [10.224, 5.823, 19.073], [4.865, 8.366, 20.026], [4.812, 3.444, 20.165], [6.624, 7.129, 20.383], [4.914, 0.53, 22.454], [8.364, 3.393, 20.181], [1.425, 3.302, 20.14], [4.913, 9.564, 23.851], [1.413, 0.531, 22.455], [1.413, 4.312, 23.842], [6.882, 5.849, 18.366], [4.916, 8.31, 22.268], [3.29, 0.673, 19.054], [8.412, 4.31, 23.84], [3.103, 4.369, 20.177], [3.163, 0.214, 24.272], [5.405, 3.218, 15.377], [6.614, 1.974, 20.638], [0.173, 7.157, 16.331], [3.165, 6.9, 22.749], [10.16, 3.018, 24.215], [10.144, 9.617, 20.173], [10.172, 4.441, 20.57], [1.568, 8.459, 20.234], [10.102, 0.627, 18.852], [10.166, 8.27, 24.225], [8.333, 8.533, 20.111], [8.435, 1.846, 18.958], [4.9, 5.257, 18.096], [8.414, 5.786, 22.456], [10.163, 1.649, 22.744], [4.867, 2.008, 18.712], [10.165, 6.901, 22.75], [3.165, 5.459, 24.269], [8.706, 7.198, 18.529], [6.593, 9.692, 20.31], [6.466, 7.846, 17.676], [0.929, 4.346, 18.375], [3.165, 3.018, 24.207], [1.409, 3.058, 22.258], [10.164, 0.213, 24.276], [3.164, 1.647, 22.738], [8.413, 3.058, 22.254], [9.098, 8.663, 14.644], [10.163, 5.458, 24.27], [1.415, 5.783, 22.456], [2.519, 8.92, 16.228], [1.414, 8.309, 22.268], [6.638, 0.754, 18.983], [1.413, 9.565, 23.85], [6.664, 6.901, 22.748], [6.662, 3.016, 24.209], [5.054, 8.812, 16.557], [10.822, 4.566, 15.519], [8.593, 4.696, 18.553], [4.915, 5.783, 22.451], [3.164, 8.271, 24.222], [9.892, 1.787, 16.816], [1.582, 1.809, 18.518], [6.76, 9.179, 15.416], [1.195, 5.952, 15.69], [1.152, 2.998, 16.763], [1.736, 6.376, 14.124], [7.399, 7.943, 12.982], [3.126, 1.882, 20.634], [10.354, 9.651, 16.898], [6.026, 3.574, 11.317], [4.587, 0.42, 15.74], [1.222, 8.693, 17.214], [1.15, 7.379, 18.546], [6.77, 7.764, 11.486], [4.924, 9.981, 18.346], [7.933, 9.568, 13.942], [8.015, 3.312, 15.225], [4.339, 1.557, 13.243], [4.302, 1.877, 15.01], [6.924, 5.349, 16.348], [8.408, 8.48, 16.75], [6.572, 4.45, 19.959], [8.336, 1.788, 15.982], [7.051, 1.284, 16.899], [2.775, 2.372, 15.491], [10.209, 7.137, 20.66]]}, "run_times": ["melt and quench of 2 cells with the learned potential PET-MAD, 64 runs (170 atoms): 2,165 to 5,495 s each on 4 vCPUs (AMD EPYC, Intel Xeon).", "r²SCAN relaxation, 128 runs (170 atoms): 115 to 897 s each on 16 vCPUs (AMD EPYC, Intel Xeon).", "HSE06 single point, 4 runs (170 atoms): 672 to 1,406 s each on 16 vCPUs (AMD EPYC, Intel Xeon)."]}